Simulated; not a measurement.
{"formula": "LiIn", "space_group": "Fd-3m", "property": "relaxed structure and ground state", "method": {"name": "optB86b-vdW", "program": "VASP 6.6.1", "in_general": "The crystal is relaxed with density functional theory in VASP, a plane-wave PAW code, using optB86b-vdW, a nonlocal van der Waals functional, with spin. DFT starts from a learned potential's guess (PET-MAD or PET-OMat) where that lies near the starting structure, and from the starting structure too where the guess goes far. A few collinear magnetic orders are tried wherever a moment survives, and the relaxation keeps the starting symmetry unless such an order lowers it. All this is at 0 K, for perfectly ordered crystals, without zero-point energy, spin–orbit coupling or a Hubbard U. VASP gives the energies, forces and stresses, and our own optimiser moves the atoms and the cell, with the stress corrected for the finite cutoff."}, "values": {"volume_Å3_per_atom": 19.97, "density_g_per_cm3": 5.06, "formation_energy_eV_per_atom": -0.275, "band_gap_eV": 0.0, "magnetic_order": "none"}, "structure": {"origin_choice": 2, "cell": {"a": 6.836}, "sites": [["Li", "8a", 0.125, 0.125, 0.125], ["In", "8b", 0.375, 0.375, 0.375]], "relaxed_in": "optB86b-vdW", "starting_structure": "a measured one from the Crystallography Open Database", "before_relaxation": {"space_group": "Fd-3m", "origin_choice": 2, "cell": {"a": 6.786}, "sites": [["Li", "8a", 0.125, 0.125, 0.125], ["In", "8b", 0.375, 0.375, 0.375]]}}, "measured": ["Measured at an unlisted temperature: a = 6.786 Å (Zeitschrift für Physikalische Chemie, Abteilung B: Chemie der Elementarprozesse, Aufbau der Materie 20, 245, 1933; COD 1539527). Cells that old were often given in kX units, and so may be 0.2% too short. The relaxed volume is 2.2% larger."], "notes_on_the_results": {"notes": ["Relaxed LiIn: space group Fd-3m, 4 atoms in the primitive cell, 19.97 Å³ per atom, 5.06 g/cm³", "Neighbours: Li has 4 Li at 2.96 Å and 10 In (4 at 2.96 and 6 at 3.42 Å). In has 10 Li (4 at 2.96 and 6 at 3.42 Å) and 4 In at 2.96 Å.", "Formation energy: −0.275 eV per atom, from bcc Li (space group Im-3m) and tetragonal In (space group I4/mmm).", "Magnetism: no moments survive from a start with parallel spins.", "Band gap (optB86b-vdW): none, so it is a metal. Its electrons could fill whole bands, but these overlap the next by at least 0.76 eV. The density of states at the Fermi level, averaged over about 0.1 eV, is 0.20 per eV per atom."]}, "run_times": {"this_calculation": ["VASP, optB86b-vdW single point (4 atoms, 4×4×4 k-mesh, spin-polarised, light settings): 18 s on 16 vCPUs (AMD EPYC).", "The learned potential PET-OMat, finite-difference Hessian to precondition DFT's relaxation, 2 runs (4 atoms): 8 to 9 s each on 4 vCPUs (AMD EPYC).", "VASP, optB86b-vdW relaxation, 2 runs (4 atoms): 26 s (6×6×6 k-mesh, 2 steps) and 51 s (11×11×11 k-mesh, 3 steps) on 16 vCPUs (AMD EPYC).", "VASP, optB86b-vdW single point with band energies (4 atoms, 8×8×8 k-mesh, bands at 68 k-points): 35 s on 16 vCPUs (Intel Xeon).", "Together these used 36 vCPU-minutes."]}}